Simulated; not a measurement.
{"formula": "LaPd2Bi", "space_group": "Pmmn", "property": "orbital make-up of the electronic states", "method": {"name": "r²SCAN, with Löwdin's projections of the states", "program": "our DFT code", "known_error": "In our tests on 61 crystals, our DFT code and VASP agreed within 0.05 eV on a centre and 1 point on a share nine times in ten, but another choice of orbitals often changes a share by 10 to 60% of itself, and typically moves a centre by 0.1 eV, or by 0.3 for an early metal's d and 0.7 for a metal's p."}, "notes": ["Our DFT code projects the states on free atoms' orbitals, made orthogonal by Löwdin's method, and our own script averages over energy, so counts and shares are approximate.", "A shell's centre is the mean energy of the middle 80% of its filled states, over all its element's atoms, and its marks are the means around their 10% and 90% points. Its count includes its share of the bonds, so a formally empty shell has one too.", "Energies are from the Fermi level, and states are counted down to −12 eV, or −17 for La 5d, Bi 6s and Bi 6p. A shell may have gaps between its marks, so its centre is a mean and needn't be a level. Weight in a distant band can pull a mark far out, and the centre too.", "Densities of states are of both spins, and are converged to about 5%, except beside narrow peaks and in dips. Those at the Fermi level are averaged over about 0.1 eV, so beside a steep edge they take in its tail.", "The rest of the states lies in shells that aren't named, such as most elements' outer s, or in no orbital, as between the atoms. Most metals' empty p shells aren't projected on, so their neighbours' counts and shares take in part of that weight.", "The d shell of La is wide enough to take in part of the neighbours' states, so its weight in the filled states and at the Fermi level can be too high.", "The f shell of La is empty in the free atom, so its count is mixed in from other states, and its weight in the filled states and at the Fermi level depends much on the projection.", "These states are calculated without spin–orbit coupling, which would split Bi 6p."], "values": {"filled_shells": {"La 5d": {"electrons_per_atom": 2.0, "centre_eV": -2.77, "lower_mark_eV": -6.3, "upper_mark_eV": -0.5}, "La 4f": {"electrons_per_atom": 0.2, "centre_eV": -2.33, "lower_mark_eV": -4.1, "upper_mark_eV": -0.5}, "Pd 4d": {"electrons_per_atom": 9.4, "centre_eV": -3.0, "lower_mark_eV": -4.3, "upper_mark_eV": -1.7}, "Bi 6s": {"electrons_per_atom": 1.6, "centre_eV": -11.45, "lower_mark_eV": -11.6, "upper_mark_eV": -7.5}, "Bi 6p": {"electrons_per_atom": 3.4, "centre_eV": -3.12, "lower_mark_eV": -5.0, "upper_mark_eV": -0.7}}, "states_at_the_fermi_level_per_eV_per_atom": 0.21, "mean_states_per_eV_per_atom_in_ranges_from_the_fermi_level": {"−1.5 to 0 eV": 0.58, "−0.3 to 0 eV": 0.26, "0 to 0.3 eV": 0.26, "0 to 1.5 eV": 0.47}, "shares_at_the_fermi_level_percent": {"La 5d": 41, "Pd 4d": 21, "Bi 6p": 14, "La 4f": 3, "Bi 6s": 3, "the rest": 17}, "states_at_the_fermi_level_per_eV_per_atom_of_its_element": {"La 5d": 0.35, "La 4f": 0.03, "Pd 4d": 0.088, "Bi 6s": 0.021, "Bi 6p": 0.12}}, "structure": {"origin_choice": 2, "cell": {"a": 4.861, "b": 7.058, "c": 5.366}, "sites": [["La", "2a", 0.25, 0.25, 0.1858], ["Pd", "4e", 0.25, 0.0341, 0.6387], ["Bi", "2b", 0.25, 0.75, 0.2504]], "relaxed_in": "r²SCAN", "starting_structure": "a calculated one from the Alexandria database"}, "ground_state": {"method": "r²SCAN", "program": "our DFT code", "energy_above_hull_meV_per_atom": 76, "magnetic_order": "none"}, "notes_on_the_results": {"notes": ["Within 1.5 eV of the Fermi level the density of states, per eV and atom and averaged over about 0.1 eV, is highest (0.89) at −0.85 eV. Within 1.5 eV of the Fermi level it is lowest (0.21) at the Fermi level."]}, "run_times": {"this_property": ["Our DFT code, r²SCAN single point with density of states (8 atoms, 245 k-points, 1,680-point k-mesh for the density of states): 24 s on 16 vCPUs (AMD EPYC)."]}}